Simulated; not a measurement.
{"material": "amorphous SiO₂/largely crystalline HfO₂ with an oxide layer of 75% Ga and 25% Sn", "family": "dipole layers between amorphous silica and largely crystalline hafnia", "design": {"dopant": "Ga", "codopant": "Sn", "share": 25}, "added_cations_1e14_per_cm2": {"Ga": 5.44, "Sn": 1.81}, "method": "Learned potentials made this structure. NEP89 quenched the two films, and PET-MAD relaxed them, and then, with every mass set to 25 u, melted the middle of the stack at 5000 K, held it at 3200 K for 4.5 ps, cooled it to 1400 K in 9 ps and then to 100 K, and relaxed it. r²SCAN at 500 eV (PAW, Γ point, dipole correction) then relaxed it for up to 12 steps, towards 0.12 eV/Å. Atoms tagged 0 stayed where the potentials put them, and those tagged 2 moved as one body. The undoped stacks' and crystalline oxides' values were calculated beforehand in the DFT code, with the same PAW files. A threshold shift is the vacuum step of a blank, which is the same stack with a layer of HfO₂, less this stack's.", "check_against_measurements": "This method missed its check: for six elements, differences between mean shifts were 0.32 V off, where 0.25 was allowed and predicting no change gives 0.44. That supports a large change's direction, and not its size. The other quantities are unchecked. No measured shift was compared for Ga. No measured shift was compared for Sn.", "limits": "There is no silicon channel, gate metal or fixed charge, and the layer was put at the interface by hand. The potentials have no explicit long-range electrostatics. PET-MAD's energies favour large dipoles more than r²SCAN's do, so it probably exaggerates differences between layers. The slab's free faces can set its gap. The melt's height is fixed by an assumed volume for each oxide, which the added thickness mostly repeats.", "note": "This is one small glass. Its step scatters from glass to glass by 0.6 to 1.2 V, depending on the layer, so only the mean of many is a prediction. A state's shares are as the DFT code divides it among the atoms, and another division would give other shares.", "zero_of_the_shifts": "The blank only adds HfO₂ to HfO₂, which should shift nothing, yet its vacuum step lies 0.26 ± 0.05 V from that of the stack with no layer, for an unknown cause. So the zero of these shifts is unsure by about that much, and those from the blank were mostly more negative than the measured ones.", "threshold_shift_of_all_cells_V": {"mean": 0.078, "standard_error": 0.067, "cells": 119, "mean_from_the_stack_with_no_layer": 0.344}, "r2SCAN": {"vacuum_step_hafnia_less_silica_eV": -1.555, "slab_gap_eV": 3.602, "highest_filled_state_shares": {"O": 0.95, "Si": 0.0, "Hf": 0.04, "Ga": 0.01, "Sn": 0.0}, "lowest_empty_state_shares": {"O": 0.56, "Si": 0.03, "Hf": 0.08, "Ga": 0.2, "Sn": 0.13}, "threshold_shift_V": 0.548, "largest_force_left_eV_per_angstrom": 0.104, "dopants": {"Ga": {"effective_coordination_number": 4.08, "oxygen_bond_angstrom": 1.89, "share_of_its_oxygens_on_Si": 0.41, "share_of_its_oxygens_on_Hf": 0.45}, "Sn": {"effective_coordination_number": 4.89, "oxygen_bond_angstrom": 2.034, "share_of_its_oxygens_on_Si": 0.36, "share_of_its_oxygens_on_Hf": 0.55}}, "Si_O_Si_bridges": 42, "oxygens_on_one_Si": 12, "O_O_bonds": 0}, "structure_from_the_learned_potentials": {"cell_angstrom": [10.5, 10.5, 29.0], "elements": "O Si O Si O O O O O O Si O Si O O O O Si O Si O O O Si O O Si O O O O Si Si Si O O Si O Si O O O O O O O Si Si Si O Si O Si Si O Si O O O O Si O Si Si O O O O O O Si O O Hf O O Hf Hf Hf Hf O Hf O O Hf O Hf Hf Hf Hf O Hf O O O Hf O O Hf Hf O O O O O O O O O O O Hf Hf O O O O O Hf O Hf Hf O Hf Hf O O O Hf O O O O O O O Hf O O O O O O O O O O O O O Ga Sn Sn O O O O Ga O O Ga Ga Ga O Ga", "tags": "011100111010010010100100011001100000111000110001110100000111101111111011211212222112122221111221122112222122121211212221211211122221121111121211111111111111111111111", "positions_angstrom": [[3.092, 1.121, 7.703], [0.663, 9.395, 10.653], [5.345, 5.589, 9.857], [6.806, 8.565, 11.289], [2.183, 6.984, 5.912], [3.866, 6.94, 7.952], [1.902, 2.238, 9.654], [10.253, 8.187, 10.026], [5.39, 9.289, 11.741], [9.058, 6.115, 8.621], [4.458, 9.359, 13.061], [5.565, 9.463, 7.544], [1.804, 0.98, 8.668], [0.31, 5.578, 10.432], [3.583, 2.873, 5.889], [0.832, 9.074, 6.55], [9.517, 2.54, 10.43], [8.568, 6.41, 7.11], [1.72, 10.111, 9.612], [7.041, 9.083, 8.106], [3.903, 4.361, 8.186], [1.472, 8.757, 11.917], [1.005, 6.893, 8.223], [4.42, 4.039, 6.672], [9.868, 6.897, 6.221], [6.84, 6.932, 11.412], [7.916, 1.981, 13.76], [9.535, 0.22, 5.542], [8.294, 2.97, 8.171], [1.228, 1.764, 12.076], [5.52, 9.532, 14.414], [8.001, 0.454, 6.075], [0.483, 0.132, 6.277], [3.167, 1.306, 6.098], [6.786, 10.088, 5.337], [8.024, 4.979, 6.488], [1.759, 5.442, 11.128], [6.855, 6.544, 14.256], [0.747, 6.727, 15.493], [7.524, 7.674, 7.352], [7.779, 2.079, 5.896], [0.487, 0.898, 7.724], [7.067, 8.94, 9.722], [1.418, 5.403, 16.129], [7.997, 10.326, 7.604], [5.934, 3.531, 6.878], [3.774, 6.914, 6.308], [8.091, 3.077, 9.808], [2.433, 2.452, 11.176], [3.714, 7.925, 13.092], [7.532, 3.424, 6.82], [5.943, 4.432, 12.236], [3.947, 5.738, 9.059], [5.308, 9.598, 5.947], [4.627, 8.132, 5.596], [0.841, 7.464, 6.699], [4.285, 0.281, 5.53], [6.795, 2.228, 10.262], [7.849, 9.14, 12.39], [10.1, 0.037, 11.082], [10.145, 1.571, 11.584], [4.343, 5.45, 5.844], [10.372, 6.704, 9.363], [6.497, 5.414, 10.976], [7.765, 4.602, 10.363], [1.76, 6.223, 12.508], [2.257, 3.998, 11.507], [2.825, 6.096, 10.122], [6.522, 1.575, 13.045], [1.712, 0.873, 5.465], [2.109, 7.704, 12.979], [9.257, 1.871, 12.879], [3.731, 3.166, 21.656], [6.41, 8.458, 18.372], [2.796, 3.051, 17.729], [8.931, 8.412, 23.611], [1.219, 8.315, 18.381], [10.228, 3.161, 23.239], [2.317, 8.414, 22.138], [4.98, 3.162, 23.241], [6.452, 10.162, 21.849], [6.649, 1.594, 18.237], [2.657, 6.766, 18.093], [8.98, 6.661, 21.653], [9.037, 10.185, 19.507], [8.931, 1.414, 23.611], [10.228, 6.661, 23.239], [10.229, 10.161, 23.24], [7.565, 1.412, 22.135], [8.177, 6.739, 15.703], [2.571, 8.402, 20.043], [3.957, 3.162, 19.543], [5.135, 4.87, 19.833], [8.98, 10.16, 21.654], [3.682, 8.414, 23.614], [6.637, 4.909, 18.318], [3.345, 1.091, 15.729], [3.682, 4.918, 23.615], [2.316, 4.915, 22.139], [4.013, 6.648, 19.562], [0.26, 3.428, 18.6], [0.872, 4.912, 23.661], [3.682, 1.415, 23.614], [8.932, 4.913, 23.612], [1.203, 6.664, 21.85], [7.939, 5.14, 19.931], [8.982, 3.162, 21.653], [6.125, 8.411, 23.659], [9.835, 6.234, 14.863], [6.453, 3.161, 21.85], [10.301, 1.272, 19.668], [4.979, 10.161, 23.24], [1.163, 1.476, 18.15], [7.519, 10.23, 18.04], [6.124, 1.411, 23.662], [5.06, 1.298, 19.434], [1.203, 3.162, 21.852], [1.203, 10.164, 21.851], [7.566, 4.912, 22.136], [2.592, 1.477, 19.952], [2.315, 1.413, 22.139], [9.075, 6.819, 19.582], [7.735, 8.452, 20.002], [7.565, 8.412, 22.136], [3.767, 10.136, 19.491], [2.608, 4.817, 19.901], [7.811, 3.436, 14.401], [3.731, 10.163, 21.656], [4.979, 6.661, 23.239], [6.452, 6.661, 21.849], [3.732, 6.665, 21.655], [5.494, 6.665, 18.095], [8.166, 0.706, 14.831], [0.874, 8.412, 23.663], [0.597, 1.437, 16.23], [5.066, 8.506, 19.84], [1.546, 4.901, 18.036], [2.243, 10.127, 18.145], [0.368, 7.862, 16.616], [0.874, 1.411, 23.663], [10.198, 10.098, 17.765], [6.124, 4.911, 23.661], [7.066, 5.097, 16.359], [10.28, 8.529, 19.774], [5.805, 1.459, 16.358], [4.88, 9.575, 17.531], [8.361, 8.8, 15.45], [3.376, 0.004, 13.297], [5.331, 3.351, 17.902], [3.951, 2.047, 11.434], [4.286, 2.74, 16.324], [6.254, 4.66, 14.417], [9.865, 10.321, 15.797], [0.224, 6.202, 18.781], [1.631, 7.653, 14.508], [7.789, 1.336, 20.052], [4.541, 3.918, 14.984], [7.412, 9.605, 14.06], [7.92, 3.149, 18.318], [8.019, 7.079, 17.818], [5.687, 2.483, 11.676], [4.841, 10.466, 15.924], [9.251, 2.881, 19.658], [0.567, 10.141, 14.257], [2.074, 0.559, 14.485]]}, "structure_after_r2SCAN": {"cell_angstrom": [10.5, 10.5, 29.0], "elements": "O Si O Si O O O O O O Si O Si O O O O Si O Si O O O Si O O Si O O O O Si Si Si O O Si O Si O O O O O O O Si Si Si O Si O Si Si O Si O O O O Si O Si Si O O O O O O Si O O Hf O O Hf Hf Hf Hf O Hf O O Hf O Hf Hf Hf Hf O Hf O O O Hf O O Hf Hf O O O O O O O O O O O Hf Hf O O O O O Hf O Hf Hf O Hf Hf O O O Hf O O O O O O O Hf O O O O O O O O O O O O O Ga Sn Sn O O O O Ga O O Ga Ga Ga O Ga", "tags": "011100111010010010100100011001100000111000110001110100000111101111111011211212222112122221111221122112222122121211212221211211122221121111121211111111111111111111111", "positions_angstrom": [[3.092, 1.121, 7.703], [0.589, 9.42, 10.585], [5.398, 5.677, 9.76], [6.756, 8.594, 11.266], [2.183, 6.984, 5.912], [3.866, 6.94, 7.952], [1.837, 2.218, 9.684], [10.146, 8.281, 9.898], [5.27, 9.213, 11.64], [9.058, 6.115, 8.621], [4.313, 9.367, 12.93], [5.565, 9.463, 7.544], [1.804, 0.98, 8.668], [0.272, 5.719, 10.479], [3.583, 2.873, 5.889], [0.832, 9.074, 6.55], [9.517, 2.554, 10.429], [8.568, 6.41, 7.11], [1.697, 10.118, 9.599], [7.041, 9.083, 8.106], [3.903, 4.361, 8.186], [1.391, 8.684, 11.781], [1.005, 6.893, 8.223], [4.42, 4.039, 6.672], [9.868, 6.897, 6.221], [6.904, 6.965, 11.365], [7.805, 2.186, 13.725], [9.535, 0.22, 5.542], [8.294, 2.97, 8.171], [1.209, 1.709, 12.163], [5.252, 9.763, 14.297], [8.001, 0.454, 6.075], [0.483, 0.132, 6.277], [3.167, 1.306, 6.098], [6.786, 10.088, 5.337], [8.024, 4.979, 6.488], [1.699, 5.455, 11.165], [6.485, 6.75, 14.066], [0.384, 7.059, 15.313], [7.524, 7.674, 7.352], [7.779, 2.079, 5.896], [0.487, 0.898, 7.724], [7.052, 8.969, 9.712], [0.99, 5.724, 15.976], [7.997, 10.326, 7.604], [5.934, 3.531, 6.878], [3.774, 6.914, 6.308], [8.09, 3.09, 9.794], [2.372, 2.477, 11.183], [3.614, 7.928, 13.095], [7.532, 3.424, 6.82], [5.844, 4.501, 12.114], [3.947, 5.738, 9.059], [5.308, 9.598, 5.947], [4.627, 8.132, 5.596], [0.841, 7.464, 6.699], [4.285, 0.281, 5.53], [6.784, 2.245, 10.225], [7.696, 9.296, 12.375], [10.064, 0.068, 11.104], [10.061, 1.592, 11.618], [4.343, 5.45, 5.844], [10.343, 6.765, 9.342], [6.511, 5.47, 10.907], [7.772, 4.609, 10.354], [1.76, 6.195, 12.562], [1.976, 3.959, 11.559], [2.848, 5.981, 10.174], [6.471, 1.625, 12.963], [1.712, 0.873, 5.465], [2.019, 7.724, 12.919], [9.18, 2.021, 12.881], [3.252, 3.525, 21.469], [5.917, 8.802, 18.142], [2.322, 3.362, 17.509], [8.452, 8.771, 23.423], [0.701, 8.67, 18.266], [9.749, 3.52, 23.052], [1.838, 8.773, 21.951], [4.501, 3.521, 23.053], [5.973, 10.521, 21.661], [6.178, 1.931, 18.032], [2.178, 7.118, 17.941], [8.501, 7.02, 21.466], [8.544, 10.502, 19.334], [8.452, 1.773, 23.423], [9.749, 7.02, 23.051], [9.75, 10.52, 23.052], [7.086, 1.771, 21.948], [7.785, 7.046, 15.5], [2.095, 8.769, 19.854], [3.497, 3.509, 19.351], [4.668, 5.21, 19.648], [8.501, 10.52, 21.466], [3.203, 8.774, 23.427], [6.168, 5.249, 18.128], [2.901, 1.395, 15.281], [3.203, 5.277, 23.427], [1.837, 5.274, 21.952], [3.549, 7.001, 19.372], [-0.211, 3.836, 18.506], [0.393, 5.271, 23.474], [3.203, 1.774, 23.426], [8.453, 5.272, 23.424], [0.724, 7.023, 21.662], [7.461, 5.488, 19.748], [8.503, 3.521, 21.465], [5.646, 8.77, 23.471], [9.469, 6.593, 14.67], [5.974, 3.52, 21.663], [9.797, 1.608, 19.438], [4.5, 10.52, 23.052], [0.715, 1.884, 18.002], [7.02, 10.575, 17.862], [5.645, 1.77, 23.474], [4.584, 1.648, 19.222], [0.724, 3.521, 21.664], [0.724, 10.523, 21.663], [7.087, 5.271, 21.948], [2.134, 1.85, 19.794], [1.836, 1.772, 21.952], [8.573, 7.178, 19.396], [7.231, 8.784, 19.796], [7.086, 8.771, 21.948], [3.285, 10.495, 19.297], [2.14, 5.168, 19.71], [7.574, 3.67, 14.239], [3.252, 10.522, 21.468], [4.5, 7.02, 23.052], [5.973, 7.02, 21.661], [3.252, 7.024, 21.467], [5.011, 6.995, 17.896], [7.951, 0.965, 14.831], [0.395, 8.771, 23.475], [-0.078, 1.716, 16.254], [4.589, 8.868, 19.62], [1.063, 5.279, 17.89], [1.746, 10.512, 17.98], [0.034, 8.286, 16.35], [0.395, 1.77, 23.476], [9.682, 10.169, 17.674], [5.645, 5.27, 23.474], [6.682, 5.364, 16.184], [9.801, 8.836, 19.726], [5.315, 1.777, 16.15], [4.378, 9.912, 17.298], [7.987, 9.061, 15.31], [3.179, -0.02, 12.953], [4.851, 3.7, 17.685], [3.906, 2.177, 11.417], [3.807, 3.037, 16.079], [5.968, 4.85, 14.283], [9.616, 10.439, 15.694], [-0.289, 6.622, 18.493], [1.386, 7.88, 14.363], [7.302, 1.684, 19.863], [4.2, 4.167, 14.725], [7.115, 9.993, 13.927], [7.441, 3.49, 18.142], [7.534, 7.402, 17.618], [5.657, 2.57, 11.598], [4.373, 10.783, 15.675], [8.76, 3.219, 19.478], [0.279, 10.385, 14.126], [1.81, 0.752, 13.883]]}, "run_times": ["melt and quench of 2 cells with the learned potential PET-MAD, 64 runs (165 atoms): 4,170 to 7,216 s each on 4 vCPUs (AMD EPYC).", "r²SCAN relaxation, 128 runs (165 atoms): 129 to 1,462 s each on 16 vCPUs (AMD EPYC, Intel Xeon).", "HSE06 single point, 4 runs (165 atoms): 573 to 1,313 s each on 16 vCPUs (AMD EPYC, Intel Xeon)."]}